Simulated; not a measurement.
{"formula": "Mg30FeVO32", "space_group": "P4/mmm", "property": "electric field gradients and quadrupole couplings", "method": {"name": "r²SCAN+U (U = 2.5 eV on Fe and 1 eV on V)", "program": "dft", "known_error": "In our tests on 74 crystals, none a known magnet or with a U, 83 quadrupole couplings lay typically 10% from the measured ones, but small ones can be far off, and in four salts with nearly degenerate d orbitals Fe's Mössbauer splittings were mostly 1.6 to 3 times too large."}, "notes": ["The gradients are for atoms at rest. Vzz is the tensor's principal value of largest size. A coupling is the size of eQVzz/h, for the isotope's tabulated quadrupole moment Q (Stone, IAEA, INDC(NDS)-0833, 2021). A site's number counts its element's sites in the structure's order.", "The gradients are those of the magnetic state, whose order, uneven filling of the orbitals or slight distortion can give a site a gradient or an asymmetry that the structure's symmetry forbids. Where it makes a site's atoms differ, the largest is given. An NQR line leaves out the hyperfine field of that order, which would split it.", "The remaining notes are on the crystal's structure and ground state.", "In our tests on oxides, the gap in r²SCAN with a U missed measured ones by 0.5 eV on average, and was about as often too wide as too narrow.", "r²SCAN+U can choose the wrong magnetic order, or give one to a crystal that really has none."], "caution": "Some of these results are doubtful; see the notes after them.", "structure": {"cell": {"a": 8.437, "c": 8.413}, "sites": [["Mg", "1a", 0, 0, 0], ["Mg", "1c", 0.5, 0.5, 0], ["Mg", "2e", 0, 0.5, 0.5], ["Mg", "2f", 0, 0.5, 0], ["Mg", "4j", 0.25, 0.25, 0], ["Mg", "4k", 0.2493, 0.2493, 0.5], ["Mg", "8s", 0.2513, 0, 0.2501], ["Mg", "8t", 0.2497, 0.5, 0.2498], ["Fe", "1b", 0, 0, 0.5], ["V", "1d", 0.5, 0.5, 0.5], ["O", "2g", 0, 0, 0.2497], ["O", "2h", 0.5, 0.5, 0.2452], ["O", "4i", 0, 0.5, 0.2485], ["O", "4l", 0.2494, 0, 0], ["O", "4m", 0.2562, 0, 0.5], ["O", "4n", 0.2496, 0.5, 0], ["O", "4o", 0.2462, 0.5, 0.5], ["O", "8r", 0.2498, 0.2498, 0.2502]], "relaxed_in": "r²SCAN+U (U = 2.5 eV on Fe and 1 eV on V)", "starting_structure": "a calculated one from the Materials Project"}, "values": {"sites": {"Mg1": {"Vzz_1e21_V_per_m2": 0.191, "asymmetry": 0.0, "isotope": "25Mg", "quadrupole_coupling_size_MHz": 0.921, "highest_NQR_line_MHz": 0.276}, "Mg2": {"Vzz_1e21_V_per_m2": -0.47, "asymmetry": 0.0, "isotope": "25Mg", "quadrupole_coupling_size_MHz": 2.26, "highest_NQR_line_MHz": 0.678}, "Mg3": {"Vzz_1e21_V_per_m2": 0.52, "asymmetry": 0.95, "isotope": "25Mg", "quadrupole_coupling_size_MHz": 2.52, "highest_NQR_line_MHz": 0.673}, "Mg4": {"Vzz_1e21_V_per_m2": -0.26, "asymmetry": 0.76, "isotope": "25Mg", "quadrupole_coupling_size_MHz": 1.25, "highest_NQR_line_MHz": 0.344}, "Mg5": {"Vzz_1e21_V_per_m2": -0.044, "asymmetry": 0.15, "isotope": "25Mg", "quadrupole_coupling_size_MHz": 0.211, "highest_NQR_line_MHz": 0.063}, "Mg6": {"Vzz_1e21_V_per_m2": 0.22, "asymmetry": 0.02, "isotope": "25Mg", "quadrupole_coupling_size_MHz": 1.07, "highest_NQR_line_MHz": 0.321}, "Mg7": {"Vzz_1e21_V_per_m2": 0.105, "asymmetry": 0.73, "isotope": "25Mg", "quadrupole_coupling_size_MHz": 0.507, "highest_NQR_line_MHz": 0.14}, "Mg8": {"Vzz_1e21_V_per_m2": -0.107, "asymmetry": 0.23, "isotope": "25Mg", "quadrupole_coupling_size_MHz": 0.515, "highest_NQR_line_MHz": 0.153}, "Fe": {"Vzz_1e21_V_per_m2": 18.5, "asymmetry": 0.0}, "V": {"Vzz_1e21_V_per_m2": 0.193, "asymmetry": 0.0, "Vzz_axis": "along c (towards a neighbouring O)", "isotope": "51V", "quadrupole_coupling_size_MHz": 0.242, "highest_NQR_line_MHz": 0.052}, "O1": {"Vzz_1e21_V_per_m2": 1.23, "asymmetry": 0.0, "isotope": "17O", "quadrupole_coupling_size_MHz": 0.762, "highest_NQR_line_MHz": 0.229}, "O2": {"Vzz_1e21_V_per_m2": 0.9, "asymmetry": 0.0, "isotope": "17O", "quadrupole_coupling_size_MHz": 0.556, "highest_NQR_line_MHz": 0.167}, "O3": {"Vzz_1e21_V_per_m2": -0.158, "asymmetry": 0.35, "isotope": "17O", "quadrupole_coupling_size_MHz": 0.098, "highest_NQR_line_MHz": 0.029}, "O4": {"Vzz_1e21_V_per_m2": 0.009, "asymmetry": 0.18, "isotope": "17O", "quadrupole_coupling_size_MHz": 0.0054, "highest_NQR_line_MHz": 0.0016}, "O5": {"Vzz_1e21_V_per_m2": 0.99, "asymmetry": 0.94, "isotope": "17O", "quadrupole_coupling_size_MHz": 0.616, "highest_NQR_line_MHz": 0.164}, "O6": {"Vzz_1e21_V_per_m2": 0.138, "asymmetry": 0.03, "isotope": "17O", "quadrupole_coupling_size_MHz": 0.086, "highest_NQR_line_MHz": 0.026}, "O7": {"Vzz_1e21_V_per_m2": 0.92, "asymmetry": 0.19, "isotope": "17O", "quadrupole_coupling_size_MHz": 0.569, "highest_NQR_line_MHz": 0.169}, "O8": {"Vzz_1e21_V_per_m2": 0.09, "asymmetry": 0.55, "isotope": "17O", "quadrupole_coupling_size_MHz": 0.056, "highest_NQR_line_MHz": 0.016}}}, "ground_state": {"method": "r²SCAN+U", "program": "dft", "energy_above_hull_meV_per_atom": 15, "magnetic_order": "ferromagnetic", "kind_of_order_is_decided_in_this_method": false}, "notes_on_the_results": {"notes": ["By Löwdin's projections, V's d orbitals hold 3.71 electrons, and dxy + dx²−y² − (dxz + dyz)/2 − dz² is 0.00, with z along the axis of Vzz. These counts move charge from anions to cations, so they compare only between sites with like neighbours, and to about 0.03 electron. A positive imbalance makes Vzz more positive, but uneven p orbitals, which aren't counted, often outweigh it.", "Where the asymmetry is near 1, Vzz's sign and axis say little.", "The remaining notes are on the crystal's structure and ground state.", "The lowest calculated mixture of competing phases rests on the fitted energy of Fe, with which that metal's compounds are usually off by 0.1 eV for each of its atoms, and seldom by over 0.3. Alloys and other metal-rich compounds of Fe are left out in r²SCAN+U, and one of them might lower the mixture.", "The magnetic order is undecided, since the lowest states are too close to rank with confidence.", "The electrons with a U may settle in several states, and this is the lowest that a search found in this cell."]}, "run_times": {"this_property": ["r²SCAN+U single point with electric field gradients (64 atoms, 150 k-points, spin-polarised): 98 s on 16 vCPUs (AMD EPYC).", "r²SCAN+U single point (64 atoms, 150 k-points, spin-polarised): 2.1 min on 16 vCPUs (AMD EPYC).", "Together these used 61 vCPU-minutes."]}}